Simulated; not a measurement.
{"formula": "Ca2SnN", "space_group": "Cmcm", "property": "orbital make-up of the electronic states", "method": {"name": "r²SCAN, with Löwdin's projections of the states", "program": "our DFT code", "known_error": "In our tests on 61 crystals, our DFT code and VASP agreed within 0.05 eV on a centre and 1 point on a share nine times in ten, but another choice of orbitals often changes a share by 10 to 60% of itself, and typically moves a centre by 0.1 eV, or by 0.3 for an early metal's d and 0.7 for a metal's p."}, "notes": ["Our DFT code projects the states on free atoms' orbitals, made orthogonal by Löwdin's method, and our own script averages over energy, so counts and shares are approximate.", "A shell's centre is the mean energy of the middle 80% of its filled states, over all its element's atoms, and its marks are the means around their 10% and 90% points. Its count includes its share of the bonds, so a formally empty shell has one too.", "What a shell has below the lowest energy that is counted, as in the 2s bands of N, O and F, is left out, so its count can be short.", "Energies are from the Fermi level, and states are counted down to −12 eV, or −17 for Sn 5s. A shell may have gaps between its marks, so its centre is a mean and needn't be a level. Weight in a distant band can pull a mark far out, and the centre too.", "Densities of states are of both spins, and are converged to about 5%, except beside narrow peaks and in dips. Those at the Fermi level are averaged over about 0.1 eV, so beside a steep edge they take in its tail.", "The rest of the states lies in shells that aren't named, such as most elements' outer s, or in no orbital, as between the atoms. Most metals' empty p shells aren't projected on, so their neighbours' counts and shares take in part of that weight.", "The empty d shell of Ca is projected on for the shares, and not for the counts.", "The d shell of Ca is wide enough to take in part of the neighbours' states, so its weight at the Fermi level can be too high.", "These states are calculated without spin–orbit coupling, which would split Sn 5p."], "values": {"filled_shells": {"Sn 5s": {"electrons_per_atom": 1.6, "centre_eV": -7.32, "lower_mark_eV": -9.3, "upper_mark_eV": -3.4}, "Sn 5p": {"electrons_per_atom": 3.0, "centre_eV": -2.43, "lower_mark_eV": -6.0, "upper_mark_eV": -0.7}, "N 2p": {"electrons_per_atom": 4.8, "centre_eV": -1.51, "lower_mark_eV": -2.4, "upper_mark_eV": -1.0}}, "states_at_the_fermi_level_per_eV_per_atom": 0.16, "mean_states_per_eV_per_atom_in_ranges_from_the_fermi_level": {"−1.5 to 0 eV": 0.7, "−0.3 to 0 eV": 0.17, "0 to 0.3 eV": 0.17, "0 to 1.5 eV": 0.19}, "shares_at_the_fermi_level_percent": {"Sn 5p": 57, "Ca 3d": 16, "N 2p": 14, "Sn 5s": 7, "the rest": 6}, "states_at_the_fermi_level_per_eV_per_atom_of_its_element": {"Ca 3d": 0.051, "Sn 5s": 0.045, "Sn 5p": 0.37, "N 2p": 0.089}}, "structure": {"cell": {"a": 3.556, "b": 19.898, "c": 4.902}, "sites": [["Ca", "4c", 0, 0.1196, 0.25], ["Ca", "4c", 0, 0.2815, 0.25], ["Sn", "4c", 0, 0.4574, 0.25], ["N", "4c", 0, 0.6985, 0.25]], "relaxed_in": "r²SCAN", "starting_structure": "a calculated one, made by putting other elements into a structure from the Materials Project or the Crystallography Open Database and relaxing it with the learned potential PET-OMat"}, "ground_state": {"method": "r²SCAN", "program": "our DFT code", "energy_above_hull_meV_per_atom": 13, "magnetic_order": "none"}, "notes_on_the_results": {"notes": ["Within 1.5 eV of the Fermi level the density of states, per eV and atom and averaged over about 0.1 eV, is highest (1.91) at −1.25 eV. It stays above half of that from −1.63 to −1.02 eV, which reaches beyond those 1.5 eV. Within 1.5 eV of the Fermi level it is lowest (0.10) at +0.50 eV."]}, "run_times": {"this_property": ["Our DFT code, r²SCAN single point with density of states, 2 runs (8 atoms, 700 k-points, 5,054-point k-mesh for the density of states): 32 to 38 s each on 16 vCPUs.", "Of these, the runs added for the analysis of the shells (methods run: r²SCAN) used 10 vCPU-minutes.", "Of these, the runs added for the analysis of the Fermi level (methods run: r²SCAN) used 8.5 vCPU-minutes.", "A calculation may also rest on runs that weren't added for it."]}}